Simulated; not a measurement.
{"formula": "CaZrCo4P4", "space_group": "P4/mmm", "property": "relaxed structure and formation energy", "method": {"name": "r²SCAN", "program": "dft", "known_error": "On magnetic metals in our tests, it missed measured formation enthalpies by 0.08 eV per atom and volumes by 2% on average. Its competing phases and elements may have used any of our builds. Put on one zero, their energies agreed within 0.13 meV per atom in nine of ten, but about one magnetic run in fifty ended in another state."}, "notes": ["A learned potential took the relaxation's first steps, and DFT finished it. No distortion of lower symmetry was looked for, except any that an order of spins or orbitals brings, so the crystal may be unstable against one.", "The hull is built from a list of measured and predicted phases of these elements, in the same method. Most of those were relaxed by a learned potential and then loosely by DFT, which in a few left the potential's cell as it was.", "In our tests the cohesive energies of 22 transition metals missed by 0.4 eV per atom on average, and a compound carries its elements' errors in proportion.", "The states at the Fermi level are averaged over about 0.1 eV.", "A label such as P1 counts that element's sites, in the structure's order.", "Our list of phases has no other structure of this formula, so none was compared.", "r²SCAN puts the magnetic metals Cr, Fe and Co too low in energy beside many of their compounds, so one that has been made can seem unstable, most of all where that element is among its competing phases. In our tests, the formation energies of CoSb, Co₂P, Zr₂Co, HfCo₂, FeGe, FeSi and Cr₃Si lay about 0.1 to 0.2 eV per atom above measured ones, but those of Pt's alloys with Cr or Fe (CrPt₃, FePt, FePt₃ and Fe₃Pt) lay about as far below.", "r²SCAN can give a metal moments that are too large, or that the real one lacks, and can choose the wrong order."], "caution": "Some of these results are doubtful; see the notes after them.", "values": {"formation_energy_eV_per_atom": -0.89, "energy_above_hull_meV_per_atom": 26, "cohesive_energy_eV_per_atom": 4.91, "band_gap_eV": 0.0, "states_at_fermi_level_per_eV_per_atom": 0.31, "unenhanced_sommerfeld_coefficient_mJ_per_K2_per_mol_of_atoms": 0.72, "density_g_per_cm3": 6.14, "volume_Å3_per_atom": 13.28, "magnetic_order": "ferromagnetic", "kind_of_order_is_decided_in_this_method": false, "net_moment_μB_per_formula_unit": 2.97, "dimensions_of_bonding": 3, "is_polar": false, "nearest_neighbours_Å": {"Co–P": 2.19, "Zr–P": 2.91, "Ca–P": 2.94}, "neighbours": {"Ca": "8 P at 2.94 Å [2 more P at 3.51 Å]", "Zr": "8 P at 2.91 Å, 8 Co at 2.93 Å and 4 Zr at 3.78 Å [2 more P at 3.42 Å]", "Co": "4 P (2 at 2.19 and 2 at 2.22 Å), 4 Co at 2.67 Å and 2 Zr at 2.93 Å [CoP₄ tetrahedron, angles 105 to 119°]", "P1": "4 Co at 2.19 Å, 1 P at 2.28 Å and 4 Zr at 2.91 Å", "P2": "4 Co at 2.22 Å, 1 P at 2.47 Å and 4 Ca at 2.94 Å"}, "shortest_distances_of_other_pairs_Å": {"Ca–Co": 3.06, "Ca–Ca": 3.78}, "lowest_mixture_of_other_formulas": [{"formula": "Zr5Co19P12", "space_group": "P-62m", "share_of_atoms": 0.47, "formation_energy_eV_per_atom": -0.844, "structure_is_from": "the Materials Project"}, {"formula": "CaCo2P2", "space_group": "I4/mmm", "share_of_atoms": 0.326, "formation_energy_eV_per_atom": -0.858, "structure_is_from": "the Materials Project"}, {"formula": "CaZrP2", "space_group": "R-3m", "share_of_atoms": 0.139, "formation_energy_eV_per_atom": -1.482, "structure_is_from": "Alexandria"}, {"formula": "CoP2", "space_group": "P2_1/c", "share_of_atoms": 0.065, "formation_energy_eV_per_atom": -0.519, "structure_is_from": "the Materials Project"}], "energy_above_that_mixture_meV_per_atom": 26}, "structure": {"cell": {"a": 3.779, "c": 9.299}, "sites": [["Ca", "1a", 0, 0, 0], ["Zr", "1d", 0.5, 0.5, 0.5], ["Co", "4i", 0, 0.5, 0.2587], ["P", "2g", 0, 0, 0.3774], ["P", "2h", 0.5, 0.5, 0.1326]], "relaxed_in": "r²SCAN", "before_relaxation": {"source": "a calculated one, made by putting other elements into a structure from the Materials Project or the Crystallography Open Database and relaxing it with the learned potential PET-OMat", "space_group": "P4/mmm", "cell": {"a": 3.775, "c": 9.41}, "sites": [["Ca", "1a", 0, 0, 0], ["Zr", "1d", 0.5, 0.5, 0.5], ["Co", "4i", 0, 0.5, 0.2575], ["P", "2g", 0, 0, 0.3797], ["P", "2h", 0.5, 0.5, 0.131]]}}, "notes_on_the_results": {"notes": ["Through its 8 P, Ca shares faces with 4 Ca, edges with 4 Ca and 8 Co, and corners with 16 Co. Through its 8 P, Zr shares faces with 4 Zr, edges with 4 Zr and 8 Co, and corners with 16 Co. Through its 4 P, Co shares edges with 2 Ca, 2 Zr and 4 Co, and corners with 4 Ca, 4 Zr and 4 Co (Co–P–Co 116 to 119°).", "The formation energy is relative to fcc Ca, ω-Zr (lower in r²SCAN than its usual form), ferromagnetic fcc Co (lower in r²SCAN than its usual form) and black P (measured enthalpies usually start from red P or else from white P, which lies higher).", "The magnetic order is undecided, since the lowest states are too close to rank with confidence."]}, "run_times": {"relaxation_and_ground_state": ["r²SCAN single point, 9 runs (10 atoms): from 11 s (72 k-points, spin-polarised) to 38 s (648 k-points, spin-polarised) on 4 vCPUs (AMD EPYC), summing to 3.7 min.", "r²SCAN single point, 9 runs (spin-polarised): from 12 s (20 atoms, 256 k-points, light settings) to 46 s (40 atoms, 96 k-points, light settings) on 16 vCPUs (AMD EPYC), summing to 3.8 min.", "r²SCAN relaxation, 4 runs (spin-polarised): from 13 s (10 atoms, 294 k-points, 6 steps) to 39 s (20 atoms, 150 k-points, 6 steps) on 16 vCPUs (AMD EPYC), summing to 1.8 min.", "r²SCAN single point, 2 runs (10 atoms, 384 k-points, spin-polarised, light settings): 56 to 82 s each on 4 vCPUs (AMD EPYC).", "r²SCAN single point, 2 runs (20 atoms, 256 k-points, spin-polarised, light settings): 33 to 36 s each on 16 vCPUs (AMD EPYC).", "r²SCAN single point with band energies (10 atoms, 648 k-points, bands at 160 k-points, spin-polarised): 14 s on 16 vCPUs (AMD EPYC).", "Together these used 2.2 vCPU-hours."]}}